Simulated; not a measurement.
{"material": "amorphous Si₆₅Sr₂₁Al₁₄ oxynitride with 40% N", "nominal_atomic_percent": {"Al": 5.75, "N": 23.56, "O": 35.34, "Si": 26.71, "Sr": 8.63}, "how_its_cells_were_made": "The learned potential PET-MAD-S 1.6 cooled 6 melts of about 101 atoms (starting temperature 3800 to 4400 K) at 83 to 98 K/ps, with its pressure corrected to DFT's, to 45% of their starting temperature, and then to 300 K in a few ps. VASP, in r²SCAN+rVV10 without spin, then relaxed each glass's atoms and volume at 0 K. Springs kept the hot anions from pairing. So fast a quench leaves more disorder than a real glass has, and the composition may really crystallise or unmix.", "cells": 6, "density": {"method": "The volume that VASP's r²SCAN+rVV10 gave after the learned potential's quench.", "known_error": "It was 4% from the measured density (root mean square) in 45 oxide glasses and dense films.", "g_per_cm3": 3.18}, "thermal_conductivity": {"method": "Calculated by the harmonic theory of Allen and Feldman, in r²SCAN+rVV10 without spin, by our plane-wave PAW DFT code. That relaxed each cell's atoms again at its volume, to 0.003 eV/Å, and found its force constants by perturbation theory, at 500 eV and Γ. They were interpolated to 4×4×4 wavevectors, with the long-ranged forces of the Born charges. A mode's diffusivity sums its couplings to the others by the heat flux, and we gave that sum's delta function a Gaussian's standard deviation of 1.4 to 1.5 meV, which is four spacings of the lower half of the modes. The modes have Bose–Einstein statistics, and the structure is frozen at every temperature. Anharmonicity, the long free paths of sound waves, any electrons' heat and a film's interfaces are left out.", "known_error": "It usually reads low, and it failed its check on films. For about 55 bulk oxide glasses at room temperature, it gave a median 0.8 of the measured value, and 0.65 to 1.1 for eight in ten. About a quarter of those were measured as diffusivities, which we multiplied by our own heat capacities. For 19 oxide and nitride films the median was 0.8 too, but that range was 0.5 to 1.6, and it predicted the changes between one laboratory's films no better than assuming none. In–Zn and In–Ga–Zn oxides read 0.45 to 0.75, and no oxide of Hf or Zr could be checked. Other temperatures are nearly unchecked, and the cold values can be much lower still, as Si₃N₄'s was at 100 K.", "numerical_tests": "In tests on three to fourteen oxide cells each, other k-points, a higher cutoff or HSE06 moved the value at 300 K by under 2%. Twice the atoms moved Al₂O₃'s by 2%, and SiO₂'s by −1 ± 8%. VASP's force constants, with our own sum, agreed within 3% in two cells.", "at_300_k_w_per_m_k": 0.795, "its_standard_error_over_the_cells": 0.03, "by_cell_at_300_k_w_per_m_k": {"1": 0.835, "2": 0.783, "3": 0.751, "4": 0.699, "5": 0.861, "6": 0.842}, "thermal_diffusivity_at_300_k_mm2_per_s": 0.41, "by_temperature_w_per_m_k": {"100 K": 0.365, "150 K": 0.526, "200 K": 0.643, "250 K": 0.73, "300 K": 0.795, "400 K": 0.884, "500 K": 0.938, "600 K": 0.973}}, "minimum_thermal_conductivity": {"method": "Cahill and Pohl's formula, for comparison, with the speeds of sound from Voigt's averages of VASP's r²SCAN+rVV10 elastic constants. For those a learned potential proposed how the ions follow a strain.", "known_error": "For about 75 oxides and nitrides, the value at 300 K was a median 1.0 times the measured one, and 0.7 to 1.6 for eight in ten. Such cells' Young's moduli average about a fifth under the measured ones, so the speeds are probably a tenth low.", "longitudinal_and_transverse_speeds_km_per_s": [6.46, 3.67], "at_300_k_w_per_m_k": 1.1, "at_high_temperature_w_per_m_k": 1.4}, "thermodynamics": {"method": "Our harmonic sums over the same r²SCAN+rVV10 modes of our DFT code, at constant volume.", "known_error": "They weren't checked against measurements. They leave out anharmonicity, expansion, the glass transition and the configurational entropy.", "heat_capacity_j_per_g_k": {"100 K": 0.218, "150 K": 0.342, "200 K": 0.447, "250 K": 0.536, "300 K": 0.61, "400 K": 0.718, "500 K": 0.789, "600 K": 0.836}, "vibrational_entropy_at_300_k_j_per_k_and_mole_of_atoms": 14.8, "zero_point_energy_mev_per_atom": 95.9}, "vibrations": {"method": "Our sums over the same harmonic r²SCAN+rVV10 modes and Allen–Feldman diffusivities of our DFT code, with the cells pooled. A participation ratio is 1 where all atoms share a mode's energy equally.", "known_error": "They weren't checked against measurements. In four cells of various glasses, VASP's wavenumbers agreed within about 5 cm⁻¹ (root mean square). So small a cell describes the lowest band poorly, and overstates a localised mode's participation ratio.", "columns": ["per cent of the modes", "their mean diffusivity in mm²/s", "per cent of the conductivity at 300 K", "their mean participation ratio at Γ", "per cent of the infrared intensity at Γ, by the Born charges of every cell"], "by_wavenumber_per_cm": {"0 to 100": [6.2, 0.636, 15.1, 0.11, 0.7], "100 to 200": [12.7, 0.533, 25.2, 0.31, 2.2], "200 to 300": [12.5, 0.466, 20.2, 0.46, 2.0], "300 to 400": [12.8, 0.409, 16.3, 0.44, 4.3], "400 to 500": [11.6, 0.342, 10.8, 0.43, 7.3], "500 to 600": [7.0, 0.273, 4.4, 0.36, 5.8], "600 to 700": [7.0, 0.218, 2.8, 0.29, 5.9], "700 to 800": [6.6, 0.171, 1.7, 0.23, 10.3], "800 to 900": [6.8, 0.155, 1.2, 0.17, 20.9], "900 to 1000": [7.5, 0.185, 1.2, 0.17, 19.9], "1000 to 1100": [6.0, 0.22, 0.9, 0.15, 14.8], "1100 to 1200": [3.0, 0.165, 0.3, 0.08, 4.5], "1200 to 1300": [0.3, 0.043, 0.0, 0.02, 0.9], "1300 to 1400": [0.1, 0.033, 0.0, 0.02, 0.4]}}, "dielectric_response": {"method": "Perturbation theory in r²SCAN+rVV10 by our DFT code, on a shifted 2×2×2 mesh, with the ions' part from the harmonic modes at Γ. One soft mode can dominate that part in a cell, so these are medians over every cell.", "known_error": "These weren't themselves checked against measurements. In 356 oxide cells both constants were a median 2% above those of a method in VASP, whose static constant erred by about 25% against measured oxides. That one was 1.6 to 1.8 times too high for five of nine films with much La or Zr, and only 0.4 to 0.6 of the four highest measured constants, those of Nb₂O₅, SrTa₂O₆, LaLuO₃ and a bismuth borate.", "electronic_dielectric_constant": 3.04, "static_dielectric_constant": 8.64, "mean_born_charges_e": {"Al": 2.65, "N": -2.19, "O": -1.87, "Si": 3.05, "Sr": 2.5}}, "run_times": ["r²SCAN+rVV10 relaxation, perturbation theory with a field and Allen–Feldman sums in our DFT code, 6 runs (100 to 102 atoms): 350 to 524 s each on 16 vCPUs (AMD EPYC)."]}